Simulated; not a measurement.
{"formula": "La5IrGe2", "space_group": "Pbam", "property": "Mössbauer parameters", "of": {"nucleus": "193Ir"}, "method": {"name": "r²SCAN", "program": "dft", "known_error": "These runs use the DFT code's usual PAW data, as the ground state did."}, "notes": ["The hyperfine field rests on the calculated magnetic order, leaves out its orbital and dipolar parts, which can be as large, and isn't given as a value. It has hardly been tested at this nucleus, and may be several times off.", "Spin–orbit coupling is left out, which can move the gradients at and beside Ir. In our tests it moved some heavy elements' by next to nothing, and Bi's in Bi₂Se₃ by over half.", "The gradients are those of the magnetic state, whose order, uneven filling of the orbitals or slight distortion can give a site a gradient or an asymmetry that the structure's symmetry forbids.", "Where the asymmetry is near 1, the signs and Vzz's axis say little."], "caution": "The crystal's structure or ground state is in some doubt; see the notes after the results.", "values": {"sites": {"Ir": {"isomer_shift_mm_per_s": 3.19, "quadrupole_splitting_mm_per_s": 4.65, "Vzz_1e21_V_per_m2": 26.4, "asymmetry": 0.96, "Vzz_axis": "along c", "contact_hyperfine_field_T": null}}}, "structure": {"cell": {"a": 8.114, "b": 12.727, "c": 4.549}, "sites": [["La", "2a", 0, 0, 0], ["La", "4g", 0.1599, 0.2891, 0], ["La", "4h", 0.1838, 0.5686, 0.5], ["Ir", "2c", 0, 0.5, 0], ["Ge", "4h", 0.0617, 0.8299, 0.5]], "relaxed_in": "r²SCAN", "starting_structure": "a calculated one from the Alexandria database"}, "ground_state": {"method": "r²SCAN", "program": "dft", "energy_above_hull_meV_per_atom": 15, "magnetic_order": "ferromagnetic", "kind_of_order_is_decided_in_this_method": false}, "notes_on_the_results": {"notes": ["The parameters are for atoms at rest. Velocities are for the γ ray of 73 keV. The splitting has the sign of eQVzz, for the ground level's tabulated quadrupole moment Q of +751 mb (Stone, IAEA, INDC(NDS)-0833, 2021).", "At Ir the calculation gives a contact hyperfine field of −6.5 T, counted as positive along the crystal's net spin moment.", "By Löwdin's projections in the DFT code, Ir's d orbitals hold 8.00 electrons, and dxy + dx²−y² − (dxz + dyz)/2 − dz² is +0.02, with z along the axis of Vzz. These counts move charge from anions to cations, so they compare only between sites with like neighbours, and to about 0.03 electron. A positive imbalance makes Vzz more positive, but uneven p orbitals, which aren't counted, often outweigh it.", "The isomer shift is against Ir metal, from the density at the nucleus by a straight line that is fitted to the measured shifts of 7 sites. So few sites make the known error itself unsure, and five of them are complex ions, which we calculated in salts of our own choice.", "The remaining notes are on the crystal's structure and ground state.", "The crystal lies 15 meV per atom above another structure of this formula, one built by analogy with a form of Ce₅IrGe₂, in space group Pnma.", "The magnetic order is undecided, since a rougher run with opposed spins, which are slight within the atomic spheres, ended near or below parallel spins and wasn't followed up. DFT often gives a metal weak moments that the real one lacks, so this one's may not be real."]}, "run_times": {"this_property": ["r²SCAN single point with electric field gradients (16 atoms, 432 k-points, spin-polarised): 5.3 min on 16 vCPUs (Intel Xeon).", "r²SCAN single point with electric field gradients on a coarser k-mesh as a check (16 atoms, 192 k-points, spin-polarised): 3.1 min on 16 vCPUs (Intel Xeon).", "r²SCAN single point (16 atoms, 192 k-points, spin-polarised): 99 s on 16 vCPUs (Intel Xeon).", "Together these used 2.7 vCPU-hours."]}}